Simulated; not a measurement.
{"series": "A stack of WS₂, MoS₂ and WS₂, from the bottom", "what_changes": "the stacking", "about": "These values are gathered from the members' own records, and the series may have further members that aren't given here. A pair of members is compared in the methods that have both. The methods disagree on it if two put it in opposite orders, each by more than any stated margin, and it's otherwise too close to tell if one is within that margin. Signs are counted likewise. A percentage is null where the mean size is within the margin. Agreement between methods doesn't show that they're right.", "quantities": [{"quantity": "the potential's step, in mV", "methods_and_checks": ["Plane-wave PAW DFT in VASP, for free-standing layers with static nuclei, each in its method's own structure. Any values in HSE06 or the RPA are instead single points on the r²SCAN+rVV10 structures. Each layer's type of structure is assumed, and it may never have been made in that form. A stacking's letters are its planes' sites from the bottom, with capitals for the anions and a space between layers. A step is the electrostatic potential in the vacuum above less that below. r²SCAN+rVV10's steps are 10% off measured ones in bilayers and 20% in thicker stacks, for BN and dichalcogenides. It puts MoS₂'s above those of WS₂, MoSe₂ and WSe₂, where the one study of all four puts it lowest. Binding energies and gaps weren't checked against measurements. "], "members": [{"member": "WS₂, MoS₂ and WS₂, as AbA BaB AbA", "r²SCAN+rVV10": 0.0, "LDA": 0.0, "HSE06-D3(BJ)": 0.0}, {"member": "WS₂, MoS₂ and WS₂, as AbA BcB AbA", "r²SCAN+rVV10": 0.0, "LDA": 0.0, "HSE06-D3(BJ)": 0.0}, {"member": "WS₂, MoS₂ and WS₂, as AbA BcB CaC", "r²SCAN+rVV10": -108.5, "LDA": -163.7, "HSE06-D3(BJ)": -98.4}, {"member": "WS₂, MoS₂ and WS₂, as AbA BcB CbC", "r²SCAN+rVV10": -55.6, "LDA": -83.6, "HSE06-D3(BJ)": -50.4}, {"member": "WS₂, MoS₂ and WS₂, as AbA CaC AbA", "r²SCAN+rVV10": 0.0, "LDA": 0.0, "HSE06-D3(BJ)": 0.0}, {"member": "WS₂, MoS₂ and WS₂, as AbA CaC AcA", "r²SCAN+rVV10": 54.0, "LDA": 80.6, "HSE06-D3(BJ)": 49.0}], "agreement": {"margin": 2.0, "all methods": {"on_each_member's_sign": {"agree": 3, "disagree": 0, "too_close_to_tell": 3}, "on_each_pair's_order": {"agree": 12, "disagree": 0, "too_close_to_tell": 3}}, "LDA against r²SCAN+rVV10": {"on_each_member's_sign": {"agree": 3, "disagree": 0, "too_close_to_tell": 3}, "on_each_pair's_order": {"agree": 12, "disagree": 0, "too_close_to_tell": 3}, "mean_difference": -9.43, "mean_absolute_difference_as_percent_of_the_mean_size": 50.3, "mean_absolute_difference_in_changes_between_members_as_percent_of_their_mean_size": 50.3}, "HSE06-D3(BJ) against r²SCAN+rVV10": {"on_each_member's_sign": {"agree": 3, "disagree": 0, "too_close_to_tell": 3}, "on_each_pair's_order": {"agree": 12, "disagree": 0, "too_close_to_tell": 3}, "mean_difference": 1.72, "mean_absolute_difference_as_percent_of_the_mean_size": 9.3, "mean_absolute_difference_in_changes_between_members_as_percent_of_their_mean_size": 9.3}}}, {"quantity": "the binding energy per interface, in meV/Å²"}, {"quantity": "the gap, in eV", "methods_and_checks": ["Plane-wave PAW DFT in VASP, for free-standing layers with static nuclei, each in its method's own structure. Any values in HSE06 or the RPA are instead single points on the r²SCAN+rVV10 structures. Each layer's type of structure is assumed, and it may never have been made in that form. A stacking's letters are its planes' sites from the bottom, with capitals for the anions and a space between layers. A step is the electrostatic potential in the vacuum above less that below. r²SCAN+rVV10's steps are 10% off measured ones in bilayers and 20% in thicker stacks, for BN and dichalcogenides. It puts MoS₂'s above those of WS₂, MoSe₂ and WSe₂, where the one study of all four puts it lowest. Binding energies and gaps weren't checked against measurements. "], "members": [{"member": "WS₂, MoS₂ and WS₂, as AbA BaB AbA", "r²SCAN+rVV10": 1.141, "LDA": 1.015, "HSE06": 1.527}, {"member": "WS₂, MoS₂ and WS₂, as AbA BcB AbA", "r²SCAN+rVV10": 1.145, "LDA": 1.051, "HSE06": 1.529}, {"member": "WS₂, MoS₂ and WS₂, as AbA BcB CaC", "r²SCAN+rVV10": 1.118, "LDA": 1.026, "HSE06": 1.505}, {"member": "WS₂, MoS₂ and WS₂, as AbA BcB CbC", "r²SCAN+rVV10": 1.142, "LDA": 1.032, "HSE06": 1.527}, {"member": "WS₂, MoS₂ and WS₂, as AbA CaC AbA", "r²SCAN+rVV10": 1.099, "LDA": 1.017, "HSE06": 1.487}, {"member": "WS₂, MoS₂ and WS₂, as AbA CaC AcA", "r²SCAN+rVV10": 1.117, "LDA": 1.004, "HSE06": 1.505}], "agreement": {"margin": 0.01, "all methods": {"on_each_member's_sign": {"agree": 6, "disagree": 0}, "on_each_pair's_order": {"agree": 4, "disagree": 3, "too_close_to_tell": 8}}, "LDA against r²SCAN+rVV10": {"on_each_member's_sign": {"agree": 6, "disagree": 0}, "on_each_pair's_order": {"agree": 6, "disagree": 2, "too_close_to_tell": 7}, "mean_difference": -0.103, "mean_absolute_difference_as_percent_of_the_mean_size": 9.1, "mean_absolute_difference_in_changes_between_members_as_percent_of_their_mean_size": 91.2}, "HSE06 against r²SCAN+rVV10": {"on_each_member's_sign": {"agree": 6, "disagree": 0}, "on_each_pair's_order": {"agree": 11, "disagree": 0, "too_close_to_tell": 4}, "mean_difference": 0.386, "mean_absolute_difference_as_percent_of_the_mean_size": 34.3, "mean_absolute_difference_in_changes_between_members_as_percent_of_their_mean_size": 9.1}}}]}